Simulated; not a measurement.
{"formula": "MgSiO3", "space_group": "Pbcn", "property": "relaxed structure and formation energy", "method": {"name": "r²SCAN", "program": "dft", "known_error": "On oxides and halides in our tests, it missed measured formation enthalpies by 0.07 eV per atom and volumes by 1% on average. Its competing phases and elements may have used any of our builds. Put on one zero, their energies agreed within 0.13 meV per atom in nine of ten, but about one magnetic run in fifty ended in another state."}, "notes": ["The hull is built from a list of measured and predicted phases of these elements, in the same method. Most of those were relaxed by a learned potential and then loosely by DFT, which in a few left the potential's cell as it was.", "A label such as Mg1 counts that element's sites, in the structure's order.", "The formation energy is relative to hcp Mg, diamond Si and O₂ molecules.", "A real form can lie above another if it is made at high pressure or temperature. DFT can also misrank two forms, as r²SCAN puts rutile above anatase, and hcp Co above bcc.", "The gap in r²SCAN is typically 20 to 30% too narrow, by our tests."], "caution": "Some of these results are doubtful; see the notes after them.", "structure": {"cell": {"a": 9.264, "b": 8.727, "c": 5.318}, "sites": [["Mg", "4c", 0, 0.0962, 0.25], ["Mg", "4c", 0, 0.7372, 0.25], ["Si", "8d", 0.2078, 0.4088, 0.0662], ["O", "8d", 0.1181, 0.0939, 0.5783], ["O", "8d", 0.123, 0.2502, 0.0696], ["O", "8d", 0.1505, 0.5247, 0.2899]], "relaxed_in": "r²SCAN", "before_relaxation": {"source": "a calculated one from the Materials Project", "space_group": "Pbcn", "cell": {"a": 9.345, "b": 9.064, "c": 4.991}, "sites": [["Mg", "4c", 0, 0.0974, 0.25], ["Mg", "4c", 0, 0.7275, 0.25], ["Si", "8d", 0.2061, 0.4085, 0.1706], ["O", "8d", 0.1213, 0.0927, 0.612], ["O", "8d", 0.1207, 0.2641, 0.0748], ["O", "8d", 0.1504, 0.4471, 0.4833]]}}, "values": {"formation_energy_eV_per_atom": -3.063, "energy_above_hull_meV_per_atom": 6, "cohesive_energy_eV_per_atom": 6.04, "band_gap_eV": 5.54, "gap_is_direct": true, "least_direct_gap_eV": 5.54, "density_g_per_cm3": 3.1, "volume_Å3_per_atom": 10.75, "magnetic_order": "none", "dimensions_of_bonding": 3, "is_polar": false, "nearest_neighbours_Å": {"Si–O": 1.59, "Mg–O": 2.01}, "neighbours": {"Mg1": "6 O (2 at 2.01, 2 at 2.06 and 2 at 2.19 Å) [MgO₆ octahedron, angles 81 to 96°]", "Mg2": "6 O (4 at 2.05 and 2 at 2.33 Å)", "Si": "4 O at 1.59 to 1.67 Å [SiO₄ tetrahedron, angles 99 to 119°]", "O1": "1 Si at 1.61 Å and 3 Mg (1 at 2.05, 1 at 2.06 and 1 at 2.19 Å)", "O2": "1 Si at 1.59 Å and 2 Mg at 2.01 and 2.05 Å", "O3": "2 Si at 1.65 and 1.67 Å (138° apart) and 1 Mg at 2.33 Å"}, "shortest_distances_of_other_pairs_Å": {"Mg–Si": 2.86, "Mg–Mg": 3.03, "Si–Si": 3.1}, "lowest_mixture_of_other_formulas": [{"formula": "Mg2SiO4", "space_group": "Pnma", "share_of_atoms": 0.7, "formation_energy_eV_per_atom": -3.079, "structure_is_from": "the Materials Project"}, {"formula": "SiO2", "space_group": "P3_221", "share_of_atoms": 0.3, "formation_energy_eV_per_atom": -3.021, "structure_is_from": "the Materials Project"}], "energy_above_that_mixture_meV_per_atom": -1}, "measured": ["Measured at 298 K: a = 9.257 Å, b = 8.739 Å and c = 5.319 Å (Kanzaki and Xue, Journal of Mineralogical and Petrological Sciences 112, 359, 2017; COD 1548549). The relaxed volume is 0.1% smaller. In the measured cell, the relaxed fractional coordinates put every atom within 0.06 Å of its measured place.", "Measured on MgSiO3 (enstatite, Pbca): band gap 8.8 eV (300 K, normal-incidence specular reflectance).", "Measured: density 3.1 g/cm³ (protoenstatite, theoretical density).", "Measured: density 3.1 g/cm³ (protoenstatite, theoretical (X-ray) density).", "Measured: density 3.101 g/cm³ (protoenstatite, 298 K, X-ray diffraction).", "Measured: formation enthalpy -1544 kJ/mol (Pbcn, 298 K).", "Measured: formation enthalpy -1544 kJ/mol, or -3.2011 eV/atom (Pbcn, 298 K).", "Measured: volume 10.75 Å³/atom (diffraction).", "Measured: volume 11.19 Å³/atom (diffraction).", "Measured: volume 10.76 Å³/atom (298 K, diffraction)."], "notes_on_the_results": {"notes": ["DFT reaches this structure both by itself and after a learned potential has taken the relaxation's first steps. No distortion of lower symmetry was looked for, except any that an order of spins or orbitals brings, so the crystal may be unstable against one.", "The crystal's relaxation moved far from the starting structure.", "Through its 6 O, Mg1 shares edges with 5 Mg, and corners with 6 Si. Through its 6 O, Mg2 shares edges with 3 Mg and 2 Si, and corners with 4 Si. Through its 4 O, Si shares an edge with 1 Mg, and corners with 5 Mg and 2 Si (Si–O–Si 138°).", "The crystal lies 6 meV per atom above another structure of this formula, a measured one (COD 1548551) in space group P2_1/c. That structure has a formation energy of −3.069 eV per atom and 10.4 Å³ per atom, and is listed with 40 atoms in its primitive cell. On its own mesh of k-points, that structure's gap is 5.7 eV in r²SCAN.", "The relaxed crystal is itself among the listed phases, one from the Materials Project, and the Materials Project or the COD lists a sample in its space group.", "No moments survive from a start with parallel spins.", "The band gap is direct, at Γ."]}, "run_times": {"relaxation_and_ground_state": ["The learned potential PET-MAD, first guess at the structure, which DFT may not use (40 atoms): 24 s on 4 vCPUs (AMD EPYC).", "r²SCAN single point, 3 runs (40 atoms): from 12 s to 14 s (both of those: 24 k-points, spin-polarised) on 16 vCPUs (AMD EPYC), summing to 39 s.", "r²SCAN relaxation, 3 runs (40 atoms): from 7 s (16 k-points, 2 steps) to 18 s (16 k-points, 10 steps) on 16 vCPUs (AMD EPYC), summing to 36 s.", "r²SCAN single point with band energies (40 atoms, 24 k-points, bands at 35 k-points): 11 s on 16 vCPUs (AMD EPYC).", "r²SCAN single point with band energies (40 atoms, 24 k-points, bands at 4 k-points): 26 s on 4 vCPUs (AMD EPYC).", "Together these used 26 vCPU-minutes."]}}